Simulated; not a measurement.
{"formula": "Ga(NH3)3F3", "space_group": "P2_1/c", "property": "spin–orbit splittings at the band edges", "method": {"name": "r²SCAN with spin–orbit coupling", "program": "dft", "known_error": "In our tests on 11 semiconductors with no atom heavier than tellurium, r²SCAN's split-off energies were typically 5% under the measured ones (in Carrier and Wei, arXiv:cond-mat/0403409), while its gaps are usually too narrow, and its spin splittings have had only one test against measurement (Sakano et al., arXiv:1205.3005)."}, "notes": ["The bands, and so the gap, were made self-consistent with spin–orbit coupling, with no atom moved.", "The crystal has an inversion, which with time reversal keeps every level twofold, so no band's spins are split.", "Coordinates of k are in the reciprocal axes of the conventional cell.", "The remaining notes are on the crystal's structure and ground state.", "In a crystal of molecules, the gap in r²SCAN+rVV10 was typically 35 to 45% narrower than by G₀W₀ in our tests."], "values": {"r²SCAN_gap_without_the_coupling_eV": 5.86, "r²SCAN_gap_with_the_coupling_eV": 5.86, "valence_top_at": "zone-boundary point k = (0, 0.5, 0.5)", "conduction_bottom_at": "Γ", "valence_spin_splitting_meV": 0, "valence_spin_splitting_coefficient_α_eV_Å": 0, "conduction_spin_splitting_meV": 0, "conduction_spin_splitting_coefficient_α_eV_Å": 0}, "structure": {"cell": {"a": 8.401, "b": 7.222, "c": 8.062, "beta": 90.67}, "sites": [["Ga", "2a", 0, 0, 0], ["Ga", "2d", 0.5, 0, 0.5], ["N", "4e", 0.0666, 0.2268, 0.5085], ["N", "4e", 0.2211, 0.5717, 0.4158], ["N", "4e", 0.4161, 0.5255, 0.7636], ["H", "4e", 0.0105, 0.1578, 0.6022], ["H", "4e", 0.0419, 0.1569, 0.401], ["H", "4e", 0.186, 0.2095, 0.5285], ["H", "4e", 0.2274, 0.5884, 0.2897], ["H", "4e", 0.2573, 0.6927, 0.4712], ["H", "4e", 0.2946, 0.541, 0.7632], ["H", "4e", 0.3021, 0.0283, 0.946], ["H", "4e", 0.4374, 0.0889, 0.1923], ["H", "4e", 0.4621, 0.6343, 0.699], ["F", "4e", 0.0778, 0.5293, 0.7251], ["F", "4e", 0.3017, 0.5912, 0.0778], ["F", "4e", 0.4204, 0.2502, 0.5036]], "relaxed_in": "r²SCAN+rVV10", "starting_structure": "a calculated one from the Materials Project"}, "ground_state": {"method": "r²SCAN+rVV10", "program": "dft", "energy_above_hull_meV_per_atom": 0, "magnetic_order": "none"}, "notes_on_the_results": {"notes": ["Without the coupling, neither edge is a threefold level that lies clear of the other bands, so no split-off energy is given."]}, "run_times": {"this_property": ["r²SCAN single point, 2 runs (64 atoms): 13 s (24 k-points) and 37 s (90 k-points) on 4 vCPUs (Intel Xeon 6975P-C).", "r²SCAN single point with band energies, 2 runs (64 atoms, 24 k-points): 10 s (bands at 36 k-points) and 12 s (bands at 70 k-points) on 16 vCPUs (AMD EPYC).", "r²SCAN+SOC single point with band energies (64 atoms, 24 k-points, with a search for the band edges over many further k-points): 27 s on 16 vCPUs (AMD EPYC).", "Together these used 16 vCPU-minutes."]}}